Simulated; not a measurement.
{"material": "amorphous Si₆₀Al₂₅B₁₅ oxynitride with 42% N", "nominal_atomic_percent": {"Al": 10.05, "B": 6.03, "N": 25.12, "O": 34.68, "Si": 24.12}, "how_its_cells_were_made": "The learned potential PET-MAD-S 1.6 cooled 6 melts of about 100 atoms (starting temperature 4000 to 4400 K) at 110 to 120 K/ps, with its pressure corrected to DFT's, to 45% of their starting temperature, and then to 300 K in a few ps. VASP, in r²SCAN+rVV10 without spin, then relaxed each glass's atoms and volume at 0 K. Springs kept the hot anions from pairing. So fast a quench leaves more disorder than a real glass has, and the composition may really crystallise or unmix.", "caution": "Some of these results are doubtful; see the notes after them.", "cell": "Number 1 of 6. One cell's values scatter about the glass's.", "atoms_in_the_cell": {"Al": 10, "B": 6, "N": 26, "O": 35, "Si": 25}, "structure": {"method": "A learned potential's quench, last relaxed in r²SCAN+rVV10 by our DFT code.", "cubic_cell_side_angstrom": 10.896, "positions_angstrom": {"Al": [[4.52, 1.31, 10.61], [1.82, 7.28, 6.11], [4.28, 10.52, 7.62], [8.92, 8.16, 10.5], [6.34, 8.4, 1.08], [7.04, 8.83, 3.77], [9.42, 10.8, 7.87], [2.18, 2.87, 5.87], [2.35, 8.7, 3.36], [0.3, 7.66, 0.88]], "B": [[8.66, 7.14, 2.28], [1.97, 4.96, 7.41], [6.04, 3.95, 10.59], [0.77, 1.84, 1.13], [5.17, 7.06, 4.55], [7.62, 0.18, 2.29]], "N": [[5.99, 2.62, 0.37], [1.19, 7.8, 7.73], [1.69, 2.86, 1.75], [9.42, 6.76, 3.46], [10.24, 2.12, 0.9], [2.75, 8.4, 5.1], [6.46, 10.25, 2.62], [6.38, 4.2, 9.24], [2.24, 3.41, 7.78], [5.61, 8.31, 4.79], [8.29, 2.43, 9.82], [9.56, 7.29, 8.96], [8.69, 9.09, 4.74], [2.66, 5.63, 6.41], [10.07, 0.35, 9.55], [3.49, 2.86, 10.27], [0.76, 5.3, 8.11], [3.78, 9.77, 3.27], [4.62, 5.89, 4.36], [7.39, 7.69, 2.37], [5.34, 4.85, 6.92], [7.27, 8.89, 10.48], [7.9, 3.28, 2.26], [5.95, 4.97, 0.7], [1.07, 7.8, 2.5], [8.72, 0.63, 3.14]], "O": [[8.82, 6.8, 6.33], [1.53, 1.29, 6.07], [4.66, 10.55, 5.91], [7.43, 2.82, 7.29], [6.93, 6.68, 8.21], [10.65, 2.76, 8.94], [10.38, 2.75, 3.37], [6.25, 0.52, 9.83], [7.81, 0.65, 0.99], [5.21, 3.69, 2.91], [0.18, 10.2, 7.27], [0.65, 5.19, 2.81], [4.77, 2.39, 7.53], [6.16, 2.71, 5.23], [1.45, 9.77, 9.64], [9.58, 0.61, 6.04], [0.24, 7.1, 5.07], [1.18, 0.61, 0.61], [5.33, 9.48, 8.5], [1.42, 3.64, 4.6], [2.69, 9.99, 7.35], [0.92, 6.95, 10.36], [3.72, 0.85, 8.93], [4.83, 7.51, 0.89], [8.79, 4.83, 8.22], [9.41, 7.1, 1.04], [4.6, 6.09, 9.53], [4.63, 1.31, 3.53], [3.29, 5.2, 0.85], [7.87, 10.15, 8.1], [0.14, 10.5, 4.45], [3.81, 3.42, 5.2], [1.25, 4.17, 10.44], [10.41, 9.21, 0.31], [4.4, 0.29, 1.05]], "Si": [[9.19, 2.28, 2.36], [1.48, 9.38, 8.08], [7.17, 1.54, 10.73], [0.36, 6.85, 8.85], [9.39, 7.52, 5.0], [9.86, 1.93, 10.13], [0.31, 10.48, 10.52], [4.97, 2.72, 4.15], [2.54, 3.79, 0.47], [8.52, 6.44, 7.92], [6.4, 3.69, 1.81], [5.73, 5.59, 8.46], [5.95, 3.21, 6.76], [6.71, 9.84, 9.2], [7.85, 3.59, 8.66], [0.36, 0.27, 5.92], [4.18, 9.34, 4.93], [4.8, 10.88, 2.57], [3.53, 2.49, 8.62], [0.89, 3.85, 8.93], [9.35, 10.62, 4.45], [0.23, 6.63, 3.39], [4.64, 6.02, 0.33], [0.84, 3.61, 3.12], [4.13, 5.12, 5.72]]}}, "density": {"method": "The volume that VASP's r²SCAN+rVV10 gave after the learned potential's quench.", "known_error": "It was 4% from the measured density (root mean square) in 45 oxide glasses and dense films.", "g_per_cm3": 2.52}, "thermal_conductivity": {"method": "Calculated by the harmonic theory of Allen and Feldman, in r²SCAN+rVV10 without spin, by our plane-wave PAW DFT code. That relaxed the cell's atoms again at its volume, to 0.003 eV/Å, and found its force constants by perturbation theory, at 500 eV and Γ. They were interpolated to 4×4×4 wavevectors, with the long-ranged forces of the Born charges. A mode's diffusivity sums its couplings to the others by the heat flux, and we gave that sum's delta function a Gaussian's standard deviation of 1.6 meV, which is four spacings of the lower half of the modes. The modes have Bose–Einstein statistics, and the structure is frozen at every temperature. Anharmonicity, the long free paths of sound waves, any electrons' heat and a film's interfaces are left out.", "known_error": "It usually reads low, and it failed its check on films. For about 55 bulk oxide glasses at room temperature, it gave a median 0.8 of the measured value, and 0.65 to 1.1 for eight in ten. About a quarter of those were measured as diffusivities, which we multiplied by our own heat capacities. For 19 oxide and nitride films the median was 0.8 too, but that range was 0.5 to 1.6, and it predicted the changes between one laboratory's films no better than assuming none. In–Zn and In–Ga–Zn oxides read 0.45 to 0.75, and no oxide of Hf or Zr could be checked. Other temperatures are nearly unchecked, and the cold values can be much lower still, as Si₃N₄'s was at 100 K.", "at_300_k_w_per_m_k": 0.995, "along_x_y_and_z_at_300_k_w_per_m_k": [0.978, 0.931, 1.08], "by_temperature_w_per_m_k": {"100 K": 0.424, "150 K": 0.637, "200 K": 0.793, "250 K": 0.909, "300 K": 0.995, "400 K": 1.11, "500 K": 1.18, "600 K": 1.23}}, "dielectric_response": {"method": "Perturbation theory in r²SCAN+rVV10 by our DFT code, on a shifted 2×2×2 mesh, with the ions' part from the harmonic modes at Γ. One soft mode can dominate that part in a cell.", "known_error": "These weren't themselves checked against measurements. In 356 oxide cells both constants were a median 2% above those of a method in VASP, whose static constant erred by about 25% against measured oxides. That one was 1.6 to 1.8 times too high for five of nine films with much La or Zr, and only 0.4 to 0.6 of the four highest measured constants, those of Nb₂O₅, SrTa₂O₆, LaLuO₃ and a bismuth borate.", "electronic_dielectric_constant": 2.87, "static_dielectric_constant": 5.81, "mean_born_charges_e": {"Al": 2.68, "B": 1.84, "N": -2.09, "O": -1.79, "Si": 3.16}}, "notes_on_the_results": {"caution": ["In this cell, as last relaxed in r²SCAN+rVV10 by our DFT code, boron has only two neighbours within 2 Å at 1 of 6 sites. The learned potential's fast quench often leaves such atoms, which a real glass needn't have. In r²SCAN+rVV10, cells with them typically have a harmonic mode at 1,800 to 2,100 cm⁻¹, which cells without them lack."]}, "run_times": ["r²SCAN+rVV10 relaxation, perturbation theory with a field and Allen–Feldman sums in our DFT code (102 atoms): 397 s on 16 vCPUs (AMD EPYC)."]}